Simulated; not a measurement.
{"formula": "LaY4Sc", "space_group": "C2/m", "property": "relaxed structure and formation energy", "method": {"name": "r²SCAN", "program": "dft", "known_error": "On alloys and other crystals with few anions or none in our tests, it missed measured formation enthalpies by 0.05 eV per atom and volumes by 1.5% on average. Its competing phases and elements may have used any of our builds. Put on one zero, their energies agreed within 0.13 meV per atom in nine of ten, but about one magnetic run in fifty ended in another state."}, "notes": ["A learned potential took the relaxation's first steps, and DFT finished it. No distortion of lower symmetry was looked for, except any that an order of spins or orbitals brings, so the crystal may be unstable against one.", "The hull is built from a list of measured and predicted phases of these elements, in the same method. Most of those were relaxed by a learned potential and then loosely by DFT, which in a few left the potential's cell as it was.", "In our tests the cohesive energies of 22 transition metals missed by 0.4 eV per atom on average, and a compound carries its elements' errors in proportion.", "The states at the Fermi level are averaged over about 0.1 eV.", "A label such as Y1 counts that element's sites, in the structure's order.", "The formation energy is relative to double hcp La, hcp Y (ferromagnetic in r²SCAN, unlike the real metal; the moments lower that metal by about 40 meV per Y atom) and hcp Sc (ferromagnetic in r²SCAN, unlike the real metal; the moments lower that metal by about 40 meV per Sc atom).", "Our list of phases has no other structure of this formula, so none was compared.", "r²SCAN can give a metal moments that are too large, or that the real one lacks, and can choose the wrong order."], "structure": {"cell": {"a": 11.331, "b": 5.13, "c": 7.154, "beta": 108.86}, "sites": [["La", "2a", 0, 0, 0], ["Y", "4i", 0.3346, 0, 0.6644], ["Y", "4i", 0.3365, 0, 0.1707], ["Sc", "2c", 0, 0, 0.5]], "relaxed_in": "r²SCAN", "before_relaxation": {"source": "a calculated one from the Alexandria database", "space_group": "C2/m", "cell": {"a": 11.212, "b": 5.043, "c": 7.065, "beta": 107.82}, "sites": [["La", "2a", 0, 0, 0], ["Y", "4i", 0.3317, 0, 0.6624], ["Y", "4i", 0.3372, 0, 0.1728], ["Sc", "2c", 0, 0, 0.5]]}}, "values": {"formation_energy_eV_per_atom": 0.08, "energy_above_hull_meV_per_atom": 80, "cohesive_energy_eV_per_atom": 3.99, "band_gap_eV": 0.0, "states_at_fermi_level_per_eV_per_atom": 1.17, "unenhanced_sommerfeld_coefficient_mJ_per_K2_per_mol_of_atoms": 2.76, "density_g_per_cm3": 4.55, "volume_Å3_per_atom": 32.79, "magnetic_order": "antiferromagnetic", "kind_of_order_is_decided_in_this_method": true, "net_moment_μB_per_formula_unit": 0.0, "dimensions_of_bonding": 3, "is_polar": false, "nearest_neighbours_Å": {"Y–Y": 3.53, "Y–Sc": 3.57, "La–Sc": 3.58}, "neighbours": {"La": "2 Sc at 3.58 Å and 10 Y (8 at 3.60 and 2 at 3.61 Å) [cuboctahedron]", "Y1": "7 Y at 3.53 to 3.63 Å, 3 Sc at 3.59 Å and 2 La at 3.60 Å [cuboctahedron]", "Y2": "7 Y at 3.53 to 3.65 Å, 2 Sc at 3.57 Å and 3 La (2 at 3.60 and 1 at 3.61 Å) [cuboctahedron]", "Sc": "10 Y (4 at 3.57 and 6 at 3.59 Å) and 2 La at 3.58 Å [cuboctahedron]"}, "lowest_mixture_of_other_formulas": [{"formula": "Y", "share_of_atoms": 0.667}, {"formula": "La", "share_of_atoms": 0.167}, {"formula": "Sc", "share_of_atoms": 0.167}], "energy_above_that_mixture_meV_per_atom": 80}, "run_times": {"relaxation_and_ground_state": ["The learned potential PET-MAD, first guess at the structure, which DFT may not use (6 atoms): 12 s on 4 vCPUs (AMD EPYC).", "r²SCAN single point, 7 runs (6 atoms): from 11 s (192 k-points, light settings) to 35 s (240 k-points, spin-polarised, light settings) on 4 vCPUs (AMD EPYC), summing to 2.8 min.", "r²SCAN single point, 9 runs (spin-polarised): from 26 s to 58 s (both of those: 12 atoms, 96 k-points, light settings) on 16 vCPUs (AMD EPYC), summing to 5.5 min.", "r²SCAN relaxation, 2 runs (spin-polarised): 39 s (12 atoms, 108 k-points, 6 steps) and 40 s (6 atoms, 240 k-points, 5 steps) on 16 vCPUs (AMD EPYC).", "r²SCAN single point with band energies (12 atoms, 240 k-points, bands at 178 k-points, spin-polarised): 60 s on 16 vCPUs (AMD EPYC).", "Together these used 2.3 vCPU-hours."]}}